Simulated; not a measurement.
{"material": "amorphous SiO₂/largely crystalline HfO₂ with an oxide layer of 75% Ti and 25% Sn", "family": "dipole layers between amorphous silica and largely crystalline hafnia", "design": {"dopant": "Sn", "codopant": "Ti", "share": 75}, "added_cations_1e14_per_cm2": {"Sn": 1.81, "Ti": 5.44}, "method": "Learned potentials made this structure. NEP89 quenched the two films, and PET-MAD relaxed them, and then, with every mass set to 25 u, melted the middle of the stack at 5000 K, held it at 3200 K for 4.5 ps, cooled it to 1400 K in 9 ps and then to 100 K, and relaxed it. r²SCAN at 500 eV (PAW, Γ point, dipole correction) then relaxed it for up to 12 steps, towards 0.12 eV/Å. Atoms tagged 0 stayed where the potentials put them, and those tagged 2 moved as one body. The undoped stacks' and crystalline oxides' values were calculated beforehand in the DFT code, with the same PAW files. A threshold shift is the vacuum step of a blank, which is the same stack with a layer of HfO₂, less this stack's.", "check_against_measurements": "This method missed its check: for six elements, differences between mean shifts were 0.32 V off, where 0.25 was allowed and predicting no change gives 0.44. That supports a large change's direction, and not its size. The other quantities are unchecked. No measured shift was compared for Sn. Measured with Ti alone, in other stacks: about +0.25 V for 1 nm of its oxide (Maeng et al., Applied Physics Letters 96, 082905, 2010).", "limits": "There is no silicon channel, gate metal or fixed charge, and the layer was put at the interface by hand. The potentials have no explicit long-range electrostatics. PET-MAD's energies favour large dipoles more than r²SCAN's do, so it probably exaggerates differences between layers. The slab's free faces can set its gap. The melt's height is fixed by an assumed volume for each oxide, which the added thickness mostly repeats.", "note": "This is one small glass. Its step scatters from glass to glass by 0.6 to 1.2 V, depending on the layer, so only the mean of many is a prediction. A state's shares are as the DFT code divides it among the atoms, and another division would give other shares.", "zero_of_the_shifts": "The blank only adds HfO₂ to HfO₂, which should shift nothing, yet its vacuum step lies 0.26 ± 0.05 V from that of the stack with no layer, for an unknown cause. So the zero of these shifts is unsure by about that much, and those from the blank were mostly more negative than the measured ones. This layer's mean shift is negative from the blank and positive from the stack with no layer, so the calculation doesn't show which way it moves a threshold.", "threshold_shift_of_all_cells_V": {"mean": -0.15, "standard_error": 0.065, "cells": 123, "mean_from_the_stack_with_no_layer": 0.126}, "r2SCAN": {"vacuum_step_hafnia_less_silica_eV": -0.498, "slab_gap_eV": 2.68, "highest_filled_state_shares": {"O": 0.93, "Si": 0.0, "Hf": 0.01, "Sn": 0.02, "Ti": 0.04}, "lowest_empty_state_shares": {"O": 0.23, "Si": 0.02, "Hf": 0.0, "Sn": 0.0, "Ti": 0.75}, "threshold_shift_V": -1.505, "largest_force_left_eV_per_angstrom": 0.054, "dopants": {"Sn": {"effective_coordination_number": 5.81, "oxygen_bond_angstrom": 2.054, "share_of_its_oxygens_on_Si": 0.18, "share_of_its_oxygens_on_Hf": 0.64}, "Ti": {"effective_coordination_number": 3.75, "oxygen_bond_angstrom": 1.825, "share_of_its_oxygens_on_Si": 0.45, "share_of_its_oxygens_on_Hf": 0.35}}, "Si_O_Si_bridges": 41, "oxygens_on_one_Si": 14, "O_O_bonds": 0}, "structure_from_the_learned_potentials": {"cell_angstrom": [10.5, 10.5, 30.0], "elements": "O O Si O Si Si Si O O O O Si O O O O O O O Si O Si O Si O Si Si O O Si O Si O O O O O Si O O Si O Si Si O O Si O O O O Si Si O O O Si O Si O O O O O O O O Si O Si Si O Hf O O Hf O Hf O O Hf O Hf O O O O O Hf Hf O O Hf O O O O Hf O O Hf O O O O O O O Hf Hf O O O O Hf O Hf O Hf Hf O O Hf Hf Hf O O Hf O O Hf O Hf O O O O Hf O Hf O O O O O Sn O Ti Ti O Ti O Ti O O O Ti O O O O O Ti O Sn O O O", "tags": "011100011011011010010101011011011011110001000101111110110001100010011101221111111222212112211211212112111122122121222221122211212222211122112121111111111111111111111111", "positions_angstrom": [[1.367, 3.552, 9.381], [0.858, 4.652, 11.749], [6.775, 5.001, 9.925], [4.616, 4.806, 13.292], [2.68, 0.043, 7.586], [1.785, 3.06, 7.885], [7.221, 2.867, 6.27], [3.755, 9.829, 12.572], [6.159, 8.783, 11.426], [1.906, 1.447, 7.818], [7.678, 0.157, 12.035], [4.707, 8.618, 12.146], [5.672, 4.278, 8.973], [8.459, 0.103, 17.183], [4.934, 7.312, 13.105], [3.459, 10.0, 8.932], [2.717, 3.635, 14.57], [0.466, 3.497, 6.96], [2.461, 7.602, 8.912], [9.626, 2.883, 14.262], [6.526, 1.433, 5.869], [3.18, 8.17, 17.53], [8.234, 2.994, 7.622], [7.502, 9.503, 10.904], [9.153, 5.465, 6.892], [5.495, 5.933, 12.505], [9.022, 0.441, 15.769], [6.089, 9.77, 7.103], [8.828, 8.576, 11.002], [7.348, 10.07, 13.546], [8.081, 5.749, 9.211], [10.431, 8.778, 11.093], [8.307, 3.336, 13.446], [5.876, 3.805, 6.483], [1.208, 1.84, 11.407], [0.531, 7.297, 11.385], [5.826, 5.941, 10.927], [1.617, 3.387, 11.02], [10.291, 7.312, 8.205], [7.688, 7.738, 7.68], [4.943, 3.433, 7.794], [9.378, 2.098, 15.736], [8.811, 6.591, 8.013], [9.366, 3.856, 6.74], [3.839, 0.305, 6.438], [3.738, 8.037, 10.983], [5.399, 0.698, 6.835], [3.082, 3.517, 11.729], [9.099, 5.663, 12.189], [6.878, 5.5, 13.323], [2.017, 0.62, 13.85], [0.165, 6.012, 12.302], [7.98, 4.565, 12.487], [5.242, 8.067, 8.893], [7.408, 4.016, 11.072], [10.441, 4.203, 14.603], [3.756, 8.474, 9.464], [8.5, 3.417, 5.35], [6.584, 8.789, 8.27], [4.544, 2.129, 13.436], [0.347, 6.687, 13.819], [1.533, 9.385, 7.29], [3.312, 3.668, 7.583], [7.314, 9.8, 9.319], [4.384, 5.122, 16.408], [0.505, 9.265, 9.682], [5.182, 1.82, 8.025], [0.906, 0.862, 12.692], [9.359, 4.965, 16.927], [3.639, 3.468, 13.283], [1.046, 8.33, 8.468], [0.324, 9.873, 12.242], [8.427, 9.676, 23.115], [4.929, 0.612, 24.642], [2.159, 8.414, 16.308], [1.347, 0.284, 19.308], [1.539, 9.444, 20.926], [5.291, 6.235, 18.015], [8.427, 9.364, 20.979], [4.792, 9.425, 20.984], [9.999, 2.7, 20.615], [10.174, 5.544, 22.834], [1.422, 4.425, 23.119], [3.177, 0.288, 22.831], [3.175, 5.535, 22.824], [10.421, 4.104, 19.183], [10.177, 0.293, 22.823], [5.832, 4.215, 18.713], [1.506, 5.46, 19.278], [6.676, 7.011, 24.216], [1.424, 0.61, 24.644], [3.152, 9.3, 18.791], [4.899, 0.236, 19.412], [1.422, 3.052, 24.593], [4.468, 2.488, 16.97], [5.029, 1.631, 20.81], [4.921, 3.054, 24.597], [8.632, 5.432, 19.115], [3.174, 3.01, 22.637], [6.422, 1.482, 18.705], [6.568, 2.978, 20.433], [8.424, 5.864, 24.65], [1.346, 0.235, 17.274], [1.609, 4.279, 21.01], [10.085, 1.482, 18.877], [1.286, 1.738, 20.752], [10.175, 8.267, 22.637], [6.675, 8.265, 22.633], [6.787, 7.945, 20.475], [10.176, 7.014, 24.222], [4.926, 5.862, 24.639], [4.961, 6.998, 20.073], [10.177, 3.017, 22.636], [8.343, 4.215, 20.892], [3.176, 7.009, 24.212], [3.176, 8.261, 22.628], [10.177, 1.76, 24.217], [6.677, 0.292, 22.826], [6.677, 1.758, 24.221], [3.197, 2.906, 20.506], [8.26, 1.599, 20.674], [8.427, 0.61, 24.643], [1.426, 9.675, 23.115], [3.176, 1.758, 24.221], [10.206, 8.009, 20.522], [4.891, 4.099, 21.055], [8.425, 8.306, 24.589], [3.227, 8.017, 20.53], [4.925, 8.303, 24.586], [8.428, 3.052, 24.591], [4.925, 4.421, 23.118], [6.677, 5.54, 22.827], [8.426, 4.427, 23.121], [8.195, 8.667, 13.786], [3.652, 0.092, 15.672], [1.541, 6.904, 20.746], [1.428, 8.304, 24.588], [4.927, 9.675, 23.115], [3.169, 1.282, 19.186], [8.383, 0.104, 19.236], [1.428, 5.863, 24.645], [10.142, 9.468, 19.149], [6.671, 3.013, 22.64], [6.679, 3.55, 15.775], [8.1, 3.374, 18.372], [9.926, 3.04, 17.493], [4.716, 7.974, 17.162], [6.125, 2.912, 17.443], [4.174, 0.431, 13.979], [1.239, 2.694, 16.853], [5.908, 5.062, 15.265], [2.911, 6.87, 18.53], [9.806, 8.231, 14.493], [1.497, 5.399, 16.845], [7.11, 6.701, 18.75], [6.636, 9.472, 19.154], [0.073, 5.662, 15.798], [8.516, 6.84, 20.745], [10.227, 1.694, 13.401], [6.593, 6.215, 16.296], [10.266, 9.974, 15.202], [7.929, 0.601, 14.611], [1.862, 10.198, 15.756], [10.276, 6.616, 18.952], [2.879, 3.733, 16.644], [2.932, 4.067, 18.784], [9.635, 7.371, 15.945], [5.796, 9.953, 13.896]]}, "structure_after_r2SCAN": {"cell_angstrom": [10.5, 10.5, 30.0], "elements": "O O Si O Si Si Si O O O O Si O O O O O O O Si O Si O Si O Si Si O O Si O Si O O O O O Si O O Si O Si Si O O Si O O O O Si Si O O O Si O Si O O O O O O O O Si O Si Si O Hf O O Hf O Hf O O Hf O Hf O O O O O Hf Hf O O Hf O O O O Hf O O Hf O O O O O O O Hf Hf O O O O Hf O Hf O Hf Hf O O Hf Hf Hf O O Hf O O Hf O Hf O O O O Hf O Hf O O O O O Sn O Ti Ti O Ti O Ti O O O Ti O O O O O Ti O Sn O O O", "tags": "011100011011011010010101011011011011110001000101111110110001100010011101221111111222212112211211212112111122122121222221122211212222211122112121111111111111111111111111", "positions_angstrom": [[1.367, 3.552, 9.381], [0.91, 4.681, 11.737], [6.773, 5.016, 9.919], [4.666, 4.828, 13.2], [2.68, 0.043, 7.586], [1.785, 3.06, 7.885], [7.221, 2.867, 6.27], [3.747, 9.83, 12.595], [6.169, 8.805, 11.406], [1.906, 1.447, 7.818], [7.718, 0.176, 12.032], [4.732, 8.651, 12.155], [5.672, 4.278, 8.973], [8.577, 0.242, 17.178], [4.961, 7.336, 13.099], [3.459, 10.0, 8.932], [2.812, 3.675, 14.53], [0.466, 3.497, 6.96], [2.461, 7.602, 8.912], [9.689, 2.977, 14.223], [6.526, 1.433, 5.869], [3.303, 8.347, 17.487], [8.234, 2.994, 7.622], [7.519, 9.52, 10.908], [9.153, 5.465, 6.892], [5.524, 5.975, 12.464], [9.089, 0.563, 15.746], [6.089, 9.77, 7.103], [8.844, 8.588, 11.004], [7.403, 10.116, 13.557], [8.081, 5.749, 9.211], [10.446, 8.792, 11.097], [8.347, 3.4, 13.427], [5.876, 3.805, 6.483], [1.225, 1.848, 11.375], [0.561, 7.315, 11.349], [5.841, 5.989, 10.884], [1.642, 3.398, 11.013], [10.291, 7.312, 8.205], [7.688, 7.738, 7.68], [4.943, 3.433, 7.794], [9.444, 2.217, 15.702], [8.811, 6.591, 8.013], [9.366, 3.856, 6.74], [3.839, 0.305, 6.438], [3.754, 8.066, 10.988], [5.399, 0.698, 6.835], [3.116, 3.508, 11.687], [9.149, 5.7, 12.167], [6.921, 5.583, 13.278], [2.058, 0.7, 13.813], [0.216, 6.04, 12.292], [8.014, 4.621, 12.468], [5.242, 8.067, 8.893], [7.417, 4.05, 11.071], [10.508, 4.305, 14.51], [3.756, 8.474, 9.464], [8.5, 3.417, 5.35], [6.584, 8.789, 8.27], [4.627, 2.162, 13.35], [0.419, 6.768, 13.778], [1.533, 9.385, 7.29], [3.312, 3.668, 7.583], [7.314, 9.8, 9.319], [4.469, 5.281, 16.347], [0.505, 9.265, 9.682], [5.182, 1.82, 8.025], [0.924, 0.901, 12.678], [9.458, 5.127, 16.862], [3.708, 3.493, 13.231], [1.046, 8.33, 8.468], [0.347, 9.892, 12.249], [8.558, 9.911, 23.069], [5.06, 0.846, 24.596], [2.238, 8.58, 16.295], [1.472, 0.508, 19.283], [1.679, 9.672, 20.881], [5.365, 6.396, 18.003], [8.551, 9.576, 20.934], [4.909, 9.649, 20.936], [10.117, 2.93, 20.58], [10.306, 5.779, 22.788], [1.554, 4.66, 23.073], [3.308, 0.523, 22.785], [3.306, 5.77, 22.778], [10.538, 4.311, 19.123], [10.308, 0.528, 22.777], [5.886, 4.381, 18.636], [1.618, 5.666, 19.239], [6.808, 7.246, 24.17], [1.556, 0.845, 24.598], [3.275, 9.485, 18.731], [5.029, 0.443, 19.366], [1.553, 3.287, 24.548], [4.559, 2.623, 16.923], [5.18, 1.848, 20.748], [5.053, 3.288, 24.551], [8.757, 5.661, 19.07], [3.306, 3.244, 22.591], [6.566, 1.667, 18.65], [6.702, 3.202, 20.382], [8.555, 6.098, 24.604], [1.453, 0.444, 17.23], [1.739, 4.507, 20.959], [10.192, 1.691, 18.843], [1.404, 1.969, 20.703], [10.306, 8.501, 22.591], [6.807, 8.5, 22.587], [6.902, 8.15, 20.44], [10.308, 7.249, 24.176], [5.057, 6.097, 24.593], [5.068, 7.204, 20.053], [10.308, 3.252, 22.59], [8.472, 4.445, 20.848], [3.308, 7.243, 24.166], [3.307, 8.496, 22.582], [10.309, 1.995, 24.171], [6.809, 0.527, 22.78], [6.808, 1.993, 24.175], [3.333, 3.12, 20.463], [8.384, 1.824, 20.64], [8.558, 0.845, 24.597], [1.557, 9.91, 23.069], [3.308, 1.993, 24.176], [10.338, 8.224, 20.482], [5.022, 4.323, 20.998], [8.557, 8.54, 24.543], [3.347, 8.236, 20.502], [5.056, 8.538, 24.54], [8.559, 3.287, 24.545], [5.057, 4.655, 23.072], [6.808, 5.774, 22.781], [8.558, 4.662, 23.075], [8.276, 8.735, 13.803], [3.731, 0.222, 15.636], [1.667, 7.125, 20.693], [1.559, 8.539, 24.542], [5.058, 9.909, 23.069], [3.295, 1.483, 19.163], [8.499, 0.31, 19.223], [1.559, 6.098, 24.599], [10.277, 9.689, 19.128], [6.802, 3.248, 22.594], [6.784, 3.706, 15.732], [8.189, 3.592, 18.362], [9.994, 3.215, 17.459], [4.831, 8.132, 17.095], [6.214, 3.072, 17.393], [4.239, 0.484, 13.939], [1.292, 2.896, 16.783], [6.002, 5.23, 15.254], [3.056, 7.032, 18.472], [9.918, 8.346, 14.463], [1.627, 5.578, 16.736], [7.185, 6.868, 18.737], [6.756, 9.668, 19.12], [0.186, 5.772, 15.723], [8.644, 7.063, 20.691], [10.249, 1.757, 13.367], [6.71, 6.358, 16.293], [10.327, 10.104, 15.17], [7.942, 0.664, 14.63], [1.93, 10.343, 15.732], [10.403, 6.828, 18.906], [2.973, 3.869, 16.601], [3.028, 4.251, 18.721], [9.769, 7.491, 15.915], [5.841, 9.955, 13.836]]}, "run_times": ["melt and quench of 2 cells with the learned potential PET-MAD, 64 runs (168 atoms): 2,200 to 5,316 s each on 4 vCPUs (AMD EPYC, Intel Xeon).", "r²SCAN relaxation, 128 runs (168 atoms): 105 to 1,274 s each on 16 vCPUs (AMD EPYC, Intel Xeon).", "HSE06 single point, 4 runs (168 atoms): 670 to 1,073 s each on 16 vCPUs (AMD EPYC, Intel Xeon)."]}